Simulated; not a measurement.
{"formula": "SnP2O6", "space_group": "P2_1/c", "property": "Bader charges", "method": {"name": "r²SCAN+rVV10, with Bader's analysis of the density", "program": "our DFT code", "known_error": "In our tests on over 100 crystals, our DFT code's and VASP's mean charges of an element differed by 0.01 e in the median, and by about 0.3 e at most, in perchlorates, where our DFT code's match a calculation with all the electrons."}, "notes": ["Sites are numbered by element in the order of the structure's list, and are given only where an element's atoms differ by 0.05 e or more.", "A Bader charge is not an oxidation state: in a salt it's usually smaller, and in an alloy it also counts how the atoms share the space.", "Our own script averages the atoms' charges, and gives any maximum of the density on a bond between two like atoms of a non-metal or metalloid to those atoms.", "The values leave out spin–orbit coupling.", "The remaining notes are on the crystal's structure and ground state.", "The gap in r²SCAN+rVV10 is typically 20 to 30% too narrow, by our tests."], "values": {"mean_charges_e": {"Sn": 1.59, "P": 3.87, "O": -1.56}, "charges_of_unlike_sites_e": {"O1": -1.53, "O2": -1.53, "O3": -1.53, "O4": -1.6, "O5": -1.54, "O6": -1.6}, "mean_basin_volumes_Å3": {"Sn": 24.0, "P": 2.9, "O": 16.4}}, "structure": {"cell": {"a": 5.459, "b": 12.865, "c": 7.387, "beta": 93.21}, "sites": [["Sn", "4e", 0.1204, 0.0637, 0.2295], ["P", "4e", 0.37, 0.6412, 0.9828], ["P", "4e", 0.4668, 0.6463, 0.6013], ["O", "4e", 0.1405, 0.5857, 0.9231], ["O", "4e", 0.2989, 0.555, 0.5744], ["O", "4e", 0.2986, 0.1521, -0.0101], ["O", "4e", 0.2963, 0.7445, 0.5445], ["O", "4e", 0.4717, 0.0935, 0.3673], ["O", "4e", 0.466, 0.162, 0.6865]], "relaxed_in": "r²SCAN+rVV10", "starting_structure": "a calculated one from the Alexandria database"}, "ground_state": {"method": "r²SCAN+rVV10", "program": "our DFT code", "energy_above_hull_meV_per_atom": 21, "magnetic_order": "none"}, "run_times": {"this_property": ["Our DFT code, r²SCAN+rVV10 single point with Bader charges (36 atoms, 80 k-points): 26 s on 16 vCPUs (AMD EPYC)."]}}